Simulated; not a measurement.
{"material": "amorphous Sb₂₈Ge₂₁Si₆Te₄₅", "family": "selector and phase-change alloys", "design": {"base": "Te", "second": "Ge", "second_percent": 21, "third": "Sb", "third_percent": 28, "fourth": "Si", "fourth_percent": 6}, "nominal_atomic_percent": {"Ge": 21.0, "Sb": 28.0, "Si": 6.0, "Te": 45.0}, "method": "One cell of this glass, which learned potentials quenched from the melt and DFT then relaxed. One cell's values scatter about the glass's. The melts were cooled under a load, which was chosen to bring six trial glasses near their measured densities. So fast a quench leaves more disorder than a real glass has, and the composition may really crystallise or unmix. VASP then calculated the cells in r²SCAN+rVV10 at one k-point, without spin. A cell counts as relaxed if no force is over 0.15 eV/Å. A learned potential proposes how the ions follow a strain or a field, and directions in which it slides are pinned. That can leave one cell's modulus a fifth too high. The moduli are Voigt's averages, an upper bound. Neighbours are counted within 0.4 Å of the sum of their covalent radii but not across four-membered rings, and their means are over the atoms. The mean bond length averages each kind of bond's median. The formation energy is from the elements' crystals and molecules, whose runs had their own cutoff and k-meshes, with no correction. The electrons' responses are plain r²SCAN's. The spectrum is of independent electrons on a finer mesh, with the empty bands raised by HSE06's shift. Tauc's line is fitted where α is 100,000 to 400,000 per cm. The index is at 1550 nm, from that spectrum alone. The index leaves out the defects' absorption, below the Tauc gap or under 0.25 eV in r²SCAN. A nearly gapless cell's index can be a fifth from the others'.", "check_against_measurements": {"summary": "Against measurements on chalcogenide films and glasses, this method's mean error, and its root-mean-square error in a change, were: density 3% low and 4% (32 cases, and 1 with no value); Young's modulus 14% low and 20% (32 cases); index 7% high and 11% (18 cases); dielectric constant κ 4% high and 24% (8 cases, and 2 with no value); Tauc gap 22% low and 29% (27 cases). Over amorphous materials of all sorts, they were 1% high and 2% for 50 bond lengths, and 1% high and 13% for 53 coordination numbers. Between like materials the Tauc gap did no better than predicting no change. There were too few cases to judge dielectric constant κ. No formation energy or thermal conductivity was compared.", "properties": {"density": {"bar": "met", "least_change_taken_as_resolved": "10%"}, "Young's modulus": {"bar": "missed, with an error in a change of 20%, against a bar of 13% and 44% for predicting no change", "least_change_taken_as_resolved": "22%"}, "refractive index": {"bar": "missed, with an error in a change of 11%, against a bar of 3.5% and 22% for predicting no change", "least_change_taken_as_resolved": "13%"}, "mean bond length": {"bar": "missed, with an error in a change of 2.7% among films, against a bar of 2% and 22% for predicting no change", "least_change_taken_as_resolved": "4%"}, "mean coordination number": {"bar": "missed, with an error in a change of 13% (15% among films), against a bar of 10% and 69% for predicting no change", "least_change_taken_as_resolved": "17%"}}, "failed": {"Tauc gap, between like materials": "an error in a change of 29%, against a bar of 9% and 24% for predicting no change"}}, "atoms_in_the_cell": {"Ge": 21, "Sb": 28, "Si": 6, "Te": 45}, "density_g_per_cm3": 5.523, "youngs_modulus_gpa": 24.435, "mean_coordination": 2.8, "mean_bond_length_angstrom": 2.727, "formation_energy_ev_per_atom": 0.059, "static_dielectric_constant": 31.692, "refractive_index": 4.735, "tauc_gap_ev": 0.508, "bulk_modulus_gpa": 19.936, "shear_modulus_gpa": 9.429, "electronic_dielectric_constant": 16.756, "hse06_gap_between_levels_at_gamma_ev": 0.761, "failures": [], "structure_from_the_learned_potential": {"cubic_cell_side_angstrom": 14.707, "positions_angstrom": {"Ge": [[7.863, 12.8, 1.815], [9.684, 10.384, 7.919], [6.24, 9.753, 13.101], [6.498, 13.701, 13.018], [6.188, 0.808, 8.978], [9.899, 4.329, 4.051], [3.475, 11.001, 5.53], [9.63, 11.184, 12.328], [10.739, 1.697, 1.046], [13.87, 13.406, 4.403], [14.666, 0.467, 8.077], [1.511, 7.67, 9.881], [7.848, 9.139, 9.009], [10.173, 11.294, 5.587], [8.375, 0.848, 6.401], [1.619, 2.781, 0.687], [12.737, 9.528, 9.874], [4.067, 5.846, 14.137], [13.656, 9.073, 7.592], [8.228, 7.871, 5.253], [7.963, 2.763, 12.784]], "Sb": [[8.943, 8.65, 11.385], [0.903, 11.199, 2.122], [9.054, 13.38, 4.195], [1.369, 9.222, 0.069], [14.06, 3.494, 14.243], [2.202, 0.121, 11.52], [12.116, 0.765, 8.963], [5.025, 3.75, 6.75], [7.964, 6.556, 0.123], [1.534, 4.227, 2.921], [10.694, 8.804, 4.601], [2.222, 0.415, 1.803], [4.87, 11.905, 14.236], [5.205, 12.875, 2.22], [2.63, 1.927, 4.296], [4.724, 7.89, 7.256], [5.426, 10.185, 8.765], [11.955, 5.23, 2.562], [5.338, 2.908, 3.966], [2.646, 7.288, 4.788], [0.842, 12.586, 8.103], [11.58, 7.369, 10.977], [13.024, 0.887, 13.688], [11.4, 10.833, 1.721], [11.275, 1.33, 6.153], [0.82, 3.903, 11.785], [6.088, 11.428, 6.103], [4.035, 1.039, 7.3]], "Si": [[11.354, 2.21, 12.199], [13.844, 9.809, 13.53], [7.48, 6.642, 12.265], [0.225, 7.484, 3.691], [3.204, 6.319, 8.7], [5.11, 6.571, 12.009]], "Te": [[4.198, 8.899, 11.534], [9.527, 0.796, 11.325], [10.39, 3.832, 13.959], [7.649, 2.809, 8.111], [8.594, 14.423, 14.517], [2.001, 13.154, 5.561], [2.19, 4.959, 6.75], [7.912, 13.661, 8.242], [3.269, 9.904, 3.106], [14.091, 9.834, 4.11], [14.095, 6.633, 8.673], [8.475, 4.764, 10.955], [13.323, 5.972, 4.927], [5.581, 1.044, 11.568], [2.235, 9.5, 7.295], [0.06, 10.328, 11.264], [12.391, 12.521, 6.514], [14.278, 1.272, 5.551], [5.686, 8.152, 0.622], [7.703, 6.871, 7.691], [11.004, 11.613, 9.869], [7.327, 12.033, 11.202], [6.017, 0.319, 5.053], [0.137, 6.928, 1.247], [6.426, 9.383, 4.164], [4.676, 4.859, 10.13], [12.411, 3.349, 10.197], [7.729, 5.764, 3.842], [8.848, 2.238, 2.898], [3.131, 12.847, 9.745], [3.932, 5.68, 2.829], [3.193, 3.209, 13.349], [14.143, 14.121, 11.503], [1.234, 6.613, 12.312], [12.06, 8.025, 13.715], [11.133, 8.175, 7.34], [1.828, 2.021, 9.152], [12.87, 12.007, 14.326], [11.418, 13.568, 2.673], [10.704, 4.045, 6.532], [2.209, 12.464, 13.786], [12.889, 2.588, 2.562], [4.916, 0.73, 1.029], [6.297, 4.3, 0.149], [8.715, 10.488, 0.866]]}}, "structure_relaxed_by_dft": {"cubic_cell_side_angstrom": 14.829, "positions_angstrom": {"Ge": [[7.861, 12.854, 1.869], [9.792, 10.486, 7.943], [6.317, 9.885, 13.325], [6.492, 13.75, 13.139], [6.167, 0.764, 9.047], [9.955, 4.368, 4.081], [3.507, 11.122, 5.51], [9.619, 11.288, 12.35], [10.884, 1.687, 1.041], [13.861, 13.436, 4.353], [14.667, 0.381, 8.015], [1.647, 7.878, 10.01], [7.943, 9.207, 8.982], [10.18, 11.358, 5.582], [8.36, 0.792, 6.52], [1.655, 2.844, 0.716], [12.797, 9.636, 10.007], [4.267, 5.976, 14.267], [13.819, 9.302, 7.726], [8.296, 7.842, 5.367], [8.032, 2.877, 12.883]], "Sb": [[9.042, 8.751, 11.355], [0.985, 11.266, 2.192], [9.035, 13.488, 4.242], [1.319, 9.323, 0.07], [14.317, 3.545, 14.157], [2.135, 0.145, 11.498], [12.114, 0.732, 8.953], [5.007, 3.801, 6.817], [8.136, 6.734, 0.105], [1.512, 4.319, 2.968], [10.722, 8.809, 4.635], [2.233, 0.48, 1.93], [4.844, 12.007, 14.409], [5.197, 12.965, 2.303], [2.641, 2.05, 4.378], [4.819, 7.9, 7.364], [5.473, 10.242, 8.841], [12.026, 5.321, 2.622], [5.325, 2.975, 4.008], [2.69, 7.379, 4.884], [0.746, 12.591, 8.081], [11.653, 7.432, 11.082], [13.229, 0.931, 13.753], [11.542, 10.892, 1.753], [11.267, 1.318, 6.119], [1.201, 4.005, 11.865], [6.1, 11.596, 6.168], [4.0, 1.052, 7.315]], "Si": [[11.449, 2.146, 12.278], [13.895, 9.946, 13.667], [7.629, 6.744, 12.341], [0.252, 7.548, 3.753], [3.259, 6.401, 8.88], [5.267, 6.634, 12.094]], "Te": [[4.356, 8.981, 11.634], [9.613, 0.669, 11.517], [10.449, 3.784, 14.05], [7.751, 2.737, 8.266], [8.574, 14.441, 14.651], [1.955, 13.244, 5.566], [2.266, 5.027, 6.873], [7.923, 13.739, 8.378], [3.34, 9.924, 3.099], [14.229, 9.914, 4.15], [14.336, 6.84, 8.758], [8.698, 4.864, 11.055], [13.419, 6.033, 4.981], [5.493, 0.882, 11.667], [2.386, 9.599, 7.326], [0.008, 10.432, 11.39], [12.336, 12.644, 6.467], [14.268, 1.17, 5.478], [5.791, 8.223, 0.678], [7.826, 6.845, 7.795], [11.059, 11.736, 9.945], [7.275, 12.114, 11.279], [6.034, 0.302, 5.093], [0.219, 6.973, 1.285], [6.584, 9.509, 4.314], [4.822, 4.9, 10.228], [12.477, 3.267, 10.214], [7.757, 5.792, 3.889], [8.984, 2.268, 2.881], [2.997, 12.926, 9.737], [3.917, 5.723, 2.894], [3.388, 3.205, 13.576], [14.206, 14.2, 11.584], [1.362, 6.716, 12.439], [12.155, 8.098, 13.801], [11.344, 8.324, 7.351], [1.676, 1.974, 9.092], [12.949, 12.156, 14.486], [11.394, 13.628, 2.686], [10.723, 4.037, 6.577], [2.224, 12.646, 13.799], [13.011, 2.695, 2.448], [4.939, 0.729, 1.181], [6.545, 4.421, 0.146], [8.803, 10.506, 1.103]]}}, "run_times": ["melt and quench on a learned NEP in LAMMPS, and an anneal on PET-MAD-S 1.6, 6 runs (100 atoms): 966 to 2,487 s each on 4 vCPUs (AMD EPYC).", "r²SCAN+rVV10 relaxation in VASP, 6 runs (100 atoms): 796 to 1,933 s each on 16 vCPUs (AMD EPYC, Intel Xeon).", "r²SCAN response to a field in VASP, 4 runs (100 atoms): 1,498 to 3,443 s each on 16 vCPUs (AMD EPYC, Intel Xeon).", "r²SCAN+rVV10 force constants in VASP, 4 runs (100 atoms): 756 to 1,443 s each on 16 vCPUs (AMD EPYC).", "r²SCAN+rVV10 elastic constants in VASP, 6 runs (100 atoms): 696 to 1,516 s each on 16 vCPUs (AMD EPYC, Intel Xeon).", "HSE06 levels in VASP, 4 runs (100 atoms): 198 to 275 s each on 16 vCPUs (AMD EPYC, Intel Xeon).", "r²SCAN optical spectrum in VASP, 4 runs (100 atoms): 653 to 797 s each on 16 vCPUs (AMD EPYC)."]}